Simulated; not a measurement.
{"series": "Co in place of Fe at the dislocations of Fe", "what_changes": "the dislocation", "about": "These values are gathered from the members' own records, and the series may have further members that aren't given here. A pair of members is compared in the methods that have both. The methods disagree on it if two put it in opposite orders, each by more than any stated margin, and it's otherwise too close to tell if one is within that margin. Signs are counted likewise. A percentage is null where the mean size is within the margin. Agreement between methods doesn't show that they're right.", "quantities": [{"quantity": "the binding energy at the best place found, in eV (positive for attraction)", "methods_and_checks": ["Plane-wave PAW DFT, on periodic arrays of dislocations 1 to 4 nm apart. PBEsol relaxed the structures, or RPBE those of Fe, Co and Ni, and the other methods are single points. This kind of calculation narrowly missed its check against measurements. r²SCAN gave 9 of 13 bindings within a factor of 1.5 (median error 18%), while H in Al, N in Fe, O in Ta and Ag in Al were 36 to 70% too weak. Differences between like cases had 13 of 16 signs right, but a median error of 53%, where 50% was allowed. That covers only the hosts Al, Fe, Ni, Cu, Ag, Ta and W."], "members": [{"member": "1/2⟨111⟩ edge dislocation", "note": "Its record lists doubts.", "RPBE": 0.0, "r²SCAN": -0.01}, {"member": "1/2⟨111⟩ screw dislocation", "note": "Its record lists doubts.", "RPBE": 0.01, "r²SCAN": -0.05}], "agreement": {"margin": 0.03, "r²SCAN against RPBE": {"on_each_member's_sign": {"agree": 0, "disagree": 0, "too_close_to_tell": 2}, "on_each_pair's_order": {"agree": 0, "disagree": 0, "too_close_to_tell": 1}, "mean_difference": -0.035, "mean_absolute_difference_as_percent_of_the_mean_size": null, "mean_absolute_difference_in_changes_between_members_as_percent_of_their_mean_size": null}}}]}